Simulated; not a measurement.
{"formula": "PrInO3", "space_group": "Pnma", "property": "point defect", "of": {"defect": "Pr vacancy"}, "method": {"name": "r²SCAN supercell at one k-point, searched from several starting structures in PBEsol, corrected for its size, and set against HSE06's band edges", "program": "VASP 6.6.1, with our DFT code for the band edges and the permittivity, and pydefect 0.10.1 for the correction", "known_error": "This sort of defect wasn't checked systematically, but donors' levels deeper than 0.1 eV were 0.4 eV from measured ones on average, and anion vacancies' 0.6 eV, and localised holes were up to 0.8 eV too deep; formation energies were 0.5 eV off for Schottky and Frenkel pairs, nearly all in halides, and a like calculation of neutral oxygen vacancies was 0.8 eV off."}, "notes": ["Charges from +3 to −3 were calculated, in a supercell of 80 atoms whose images lie 11.4 Å apart. There, at one mean-value k-point, away from Γ, VASP relaxed 45 defect structures with PBEsol, and then, with r²SCAN, the best at each charge that the defect held. A relaxation stops, often at its first step in the second functional, once it is predicted to gain under 4 meV more in the first or 8 meV in the second, and that gain is counted. One that runs out of steps may have up to 50 meV left. The size correction (after Kumagai and Oba) uses a static permittivity of 18 to 22 by axis.", "Aligned by the mean electrostatic potential, HSE06's valence-band top lies 0.67 eV below r²SCAN's, and its conduction-band bottom 0.14 eV above r²SCAN's, whose gap is 3.40 eV with the supercell's settings. The 4f electrons of Pr are held in the core, so any band edge, level or trapping that they would bring is left out. Unless it is said below, a deep level stays put while those edges move, so its depth changes by that edge's shift.", "The competing phases have Pr only as trivalent, so a real phase with another valence could raise the defect's least cost.", "At a charge of −1 or above, the vacancy's holes can bond the anions around it in many ways. So further starting structures brought those anions together, or moved one towards the empty site. The most promising new structures, if any, were also relaxed in r²SCAN, and count where it finds them clearly lower. A still lower one isn't ruled out. A real Pr ion may take a hole itself, and turn tetravalent, so a state or level that has holes on other atoms may not be real.", "The remaining notes are on the crystal's structure and ground state.", "Pr is calculated as trivalent, with its 4f electrons held in the core, so their moment and levels are left out. Its PAW file is pslibrary's, regenerated with an added f projector that was set by agreement with VASP.", "Pr's filled 4f level can really lie above the anions' bands, and narrow the gap greatly.", "The gap in r²SCAN is usually too narrow, unless a real 4f level lies inside it."], "caution": "Some of these results are doubtful; see the notes after them.", "values": {"host_band_gap_eV": 4.21, "stable_charges": null, "transition_levels": [{"charges": "+3/+1", "above_valence_band_eV": null, "below_conduction_band_eV": null}, {"charges": "+1/-2", "above_valence_band_eV": 1.19, "below_conduction_band_eV": 3.02}, {"charges": "-2/-3", "above_valence_band_eV": 1.61, "below_conduction_band_eV": 2.59, "kind": "hole localised at the defect"}], "formation_energy_with_fermi_level_at_valence_band_top_eV": {"+3": 3.7, "+1": 3.74, "-1": 6.22, "-2": 7.31, "-3": 8.92}, "formation_energy_with_fermi_level_in_mid_gap_eV": 2.61, "growth_for_these_energies": {"favours_the_defect": "most", "chemical_potentials_from_elements_at_0_K_eV": {"Pr": -7.38}, "in_equilibrium_with": ["O₂ gas at 1000 K and 1 bar", "solid In₂O₃ from the Materials Project"]}, "opposite_growth": {"chemical_potentials_from_elements_at_0_K_eV": {"Pr": -4.08}, "in_equilibrium_with": ["elemental In", "solid Pr₂O₃ from the Materials Project"], "adds_to_formation_energy_eV": 3.29}, "unpaired_electrons_outside_4f_shells": {"+3": 0, "+1": 0, "-2": 1, "-3": 0}, "capture_of_a_carrier": {"charge_before": -2, "captures": "electron", "zero_phonon_line_eV": 2.59, "relaxation_energy_eV": 1.04, "mean_phonon_energy_meV": 43, "huang_rhys_factor": 24.1, "classical_barrier_to_nonradiative_capture_eV": 0.58, "emission_peak_if_radiative_eV": 1.55, "emission_width_at_300_K_eV": 0.6}}, "structure": {"cell": {"a": 5.958, "b": 8.205, "c": 5.676}, "sites": [["Pr", "4c", 0.0606, 0.25, 0.4812], ["In", "4a", 0, 0, 0], ["O", "4c", 0.4526, 0.25, 0.6182], ["O", "8d", 0.1971, 0.5618, 0.6945]], "relaxed_in": "r²SCAN", "starting_structure": "a calculated one from the Materials Project"}, "ground_state": {"method": "r²SCAN", "program": "our DFT code", "energy_above_hull_meV_per_atom": 0, "magnetic_order_without_4f_moments": "none"}, "notes_on_the_results": {"notes": ["The level (+1/−2) is where those two charges cross, but the charge 0 may be stable between them, since its hole might trap itself in so polar a crystal, and no distortion that would trap it was calculated. The charge of +1 may not be stable at all, since the state at a charge of 0 may lie lower. At the level (−2/−3) the hole is localised on a single O (one with 2 In and 2 Pr neighbours). Its energy is taken from the orbital that it empties, in the distorted cell with that orbital filled, since r²SCAN would spread it out, and moves with the valence-band top from r²SCAN to HSE06.", "At a charge of −3, its 6 nearest O (at first 2.36 to 2.67 Å away) move by 0.2 to 0.4 Å outwards. At a charge of +1, one O atom nearby moves 2.7 Å, into the empty site, and then has 2 O at 1.47 Å. At a charge of +3, one O atom nearby moves 2.1 Å, into the empty site, and then has 2 O at 1.46 Å, while one other O atom moves 1.6 Å towards the site, and 4 atoms have between them formed 3 O–O bonds of 1.47 Å. At a charge of −2 the defect has the localised hole. 80% of its orbital is on one O. The O's 2 bonds to In, of 2.10 Å, lengthen by 0.11 Å, and its 2 bonds to Pr, of 2.47 to 2.97 Å, change by between −0.02 and +0.18 Å.", "At a charge of −1 it or the atoms near it can rearrange, but the best such structure that was found misses being stable by 0.10 eV where it comes nearest: its 6 nearest O (at first 2.36 to 2.67 Å away) move by up to 0.5 Å outwards and 0.3 Å inwards, and two O have formed a bond of 1.54 Å.", "At a charge of −2 the defect can capture an electron from the conduction-band bottom, which frees 2.59 eV. The atoms then move, by 3.5 amu^½ Å in mass-weighted distance, and give 1.04 eV to phonons, so the emission peaks at 1.55 eV. Of that relaxation, 0.35 eV is the correction for the cell's size, mostly for the ions' polarisation beyond it. The motion and its forces are only those within the cell. By the forces that set off that motion, the phonons' mean energy is 43 meV, and so the Huang–Rhys factor is 24. That makes the band 0.50 eV wide at half its height in the cold, and 0.60 eV at 300 K. The two states' parabolas cross 0.58 eV up, which is the classical barrier to capture without light. Any error in HSE06's gap passes into these energies. Stiff modes rule the phonons' mean energy, so the Huang–Rhys factor is a lower bound. In our tests in GaN, this method's emission peaks were 0.15 to 0.9 eV too low.", "These further numbers aren't settled. States at a charge of +2 and 0 aren't counted, since this method can't put a further, loosely held hole on the same footing as the trapped first one. If they are counted, then by r²SCAN's own states, at +3, +2, +1, 0, −1, −2 and −3, without the trapped one, the metastable (0/−1) lies 0.34 eV above the valence-band top, (+2/+1) lies 0.49 eV above the valence-band top and (+1/−1) lies 1.24 eV above the valence-band top. With the Fermi level at (+3/+1), the uncounted state at a charge of +2 lies 0.47 eV below the two that cross there. That leaves the list of stable charges and the level (+3/+1) unsettled.", "The charge +2 came out stable among r²SCAN's own states, so the level that skips it may be false. By this method a hole also traps itself in the perfect crystal, by 0.27 eV, so no more than the rest of its depth binds it to the defect.", "These numbers aren't settled, and are only for information. The charges that came out stable are +3, +1, −2 and −3. Counted from the valence-band top, the runs put the level (+3/+1) at 0.02 eV.", "O₂ is taken as no richer than at 1000 K and 1 bar, and all else is at 0 K. With the Fermi level less than 1.23 eV below the conduction-band bottom its energy is below zero, so it would form until it had pushed the Fermi level back.", "By this method, the last hole at a charge of +3 is bound hardly more deeply, if at all, than one that traps itself in the perfect crystal, which gains 0.27 eV with its self-interaction avoided. So it may belong or pass to the host, and that charge may not be stable. Only the nearest neighbours are listed, so longer bonds may be left out. HSE06 often makes so wide a gap too narrow, by a few tenths of an eV or, in the widest, by over 2 eV, so levels may lie further from one edge or both than is given, and one just inside the true gap may be missed. The edges' error also passes into the formation energies of charged states, and of those with a shallow or localised carrier.", "The remaining notes are on the crystal's structure and ground state.", "Learned potentials relaxed some other structures of this formula and put them higher, and DFT didn't calculate them, so one may still be lower."]}, "run_times": {"this_property": ["Our DFT code, r²SCAN single point (20 atoms, 36 k-points): 7 s on 4 vCPUs (AMD EPYC 9R45).", "Our DFT code, HSE06 single point with band energies (20 atoms, 24 k-points, bands at 2 k-points): 57 s on 16 vCPUs (AMD EPYC).", "Our DFT code, r²SCAN single point with band energies (20 atoms, 64 k-points, bands at 4 k-points): 18 s on 4 vCPUs (Intel Xeon 6975P-C).", "Our DFT code, r²SCAN DFPT Γ-point phonons, permittivity and Born charges with their ground state (20 atoms, 36 k-points, 144-point k-mesh for the field's response in a reduced basis): 27 min on 4 vCPUs (Intel Xeon 6975P-C).", "pydefect, finite-size charge corrections, 61 runs: 1 to 4 s each on 4 vCPUs, summing to 2.5 min.", "Its runs, timed or not, include those on the perfect crystal, and any on an element, but not those behind its hull of competing phases."]}}